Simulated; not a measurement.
{"formula": "HgAs2O6", "space_group": "P-31m", "property": "lattice thermal conductivity", "of": {"temperature_K": 300}, "method": {"name": "the phonons' Boltzmann equation with three-phonon, four-phonon and isotope scattering, and wave-like tunnelling between branches, on forces from r²SCAN", "program": "The DFT code, phono3py 4.13 and FourPhonon 1.3, with our own scripts for the force constants", "known_error": "In our test of r²SCAN near 300 K on 44 crystals that are bonded in three dimensions, it lay typically 13% above single crystals' measured values and 50% above polycrystals', and one in ten was off by a factor of 2."}, "notes": ["The conductivity is a mean over directions, for the perfect lattice as it is at 0 K, whether or not that survives to this temperature.", "The force constants were fitted to the forces in 100 randomly displaced supercells, with Born charges found by perturbation theory with r²SCAN.", "The strongest bonds set the cubic forces' share, which says little of a loosely held atom.", "The carriers' medians are weighted by the heat that each mode carries, and that of the free path needn't be the product of the other two. These medians follow whichever modes still carry the heat, so more scattering can raise them.", "The carriers' speed along a direction is only its part that way, and the figures that name no direction are of the mean.", "Branches are counted from the lowest at each wavevector.", "The phonons' mesh has 1,089 wavevectors, and a listed mode's share of the heat is that of all its equivalent wavevectors together. The modes nearest Γ also stand for the longer waves that the mesh misses, so their shares, and those of the lowest frequencies, depend on the mesh.", "Tunnelling between branches is in the conductivity, and is left out of the shares of the heat and of the medians.", "Wavevectors q are in the reciprocal axes of the conventional cell.", "The values leave out spin–orbit coupling.", "The remaining notes are on the crystal's structure and ground state.", "The gap in r²SCAN is typically 20 to 30% too narrow, by our tests."], "structure": {"cell": {"a": 4.87, "c": 5.039}, "sites": [["Hg", "1a", 0, 0, 0], ["As", "2d", "1/3", "2/3", 0.5], ["O", "6k", 0.379, 0, 0.2968]], "relaxed_in": "r²SCAN", "starting_structure": "a measured one from the Crystallography Open Database"}, "values": {"conductivity_W_per_m_K": 8.7, "conductivity_by_axis_W_per_m_K": {"a": 11, "b": 11, "c": 3.8}, "isotopically_pure_conductivity_W_per_m_K": 8.7, "conductivity_in_100_nm_grains_W_per_m_K": 6.9, "conductivity_by_axis_within_one_100_nm_grain_W_per_m_K": {"a": 9.1, "b": 9.1, "c": 2.6}, "frequency_below_which_heat_is_carried_in_100_nm_grains_cm-1": {"50%": 147, "90%": 398}, "percent_of_heat_by_the_lowest_three_branches_in_100_nm_grains": 29, "lattice_thermal_diffusivity_mm2_per_s": 3.4, "isochoric_heat_capacity_MJ_per_m3_K": 2.55, "heat_carriers": {"median_free_path_nm": 12, "median_speed_km_per_s": 2.8, "median_lifetime_ps": 3.9, "percent_of_heat_capacity_that_carries_half_the_heat": 5.7}, "heat_carriers_along_the_best_direction": {"median_speed_km_per_s": 2.3, "median_lifetime_ps": 3.3, "percent_of_heat_capacity_that_carries_half_the_heat": 3.3}, "heat_carriers_along_the_worst_direction": {"median_speed_km_per_s": 1.9, "median_lifetime_ps": 11, "percent_of_heat_capacity_that_carries_half_the_heat": 0.42}, "frequency_below_which_heat_is_carried_cm-1": {"50%": 122, "90%": 378}, "percent_of_heat_by_frequency_cm-1": {"0 to 100": 41, "100 to 200": 26, "200 to 300": 12, "300 to 400": 13, "400 to 500": 2, "500 to 600": 4, "over 600": 2}, "percent_of_heat_by_branch": {"1": 10, "2": 14, "3": 15, "4": 10, "5": 7, "6": 8, "7 to 27": 35}, "modes_that_carry_the_most_heat": [{"branch": 3, "at": "q = (1/11, 0, 0)", "equivalent_wavevectors": 6, "frequency_cm-1": 46, "speed_km_per_s": 5.7, "lifetime_ps": 36, "percent_of_heat": 5.4}, {"branch": 3, "at": "q = (1/11, 0, 1/9)", "equivalent_wavevectors": 12, "frequency_cm-1": 51, "speed_km_per_s": 4.9, "lifetime_ps": 16, "percent_of_heat": 3.1}, {"branch": 2, "at": "q = (1/11, 0, 1/9)", "equivalent_wavevectors": 12, "frequency_cm-1": 31, "speed_km_per_s": 2.9, "lifetime_ps": 43, "percent_of_heat": 3.0}, {"branch": 2, "at": "q = (1/11, 0, 0)", "equivalent_wavevectors": 6, "frequency_cm-1": 24, "speed_km_per_s": 3.2, "lifetime_ps": 51, "percent_of_heat": 2.4}, {"branch": 3, "at": "q = (0, 0, 1/9)", "equivalent_wavevectors": 2, "frequency_cm-1": 35, "speed_km_per_s": 4.7, "lifetime_ps": 51, "percent_of_heat": 2.0}, {"branch": 1, "at": "q = (1/11, 0, 1/9)", "equivalent_wavevectors": 12, "frequency_cm-1": 27, "speed_km_per_s": 3.0, "lifetime_ps": 21, "percent_of_heat": 1.6}, {"branch": 2, "at": "q = (1/11, 0, 2/9)", "equivalent_wavevectors": 12, "frequency_cm-1": 44, "speed_km_per_s": 3.1, "lifetime_ps": 17, "percent_of_heat": 1.0}, {"branch": 3, "at": "q = (1/11, 0, 2/9)", "equivalent_wavevectors": 12, "frequency_cm-1": 72, "speed_km_per_s": 3.8, "lifetime_ps": 9.8, "percent_of_heat": 0.9}], "heat_capacity_weighted_anharmonic_linewidth_percent_of_frequency": 1.1, "cubic_forces_at_classical_thermal_displacements_percent_of_harmonic": 11, "four_phonon_percent_of_heat_carrying_phonons_scattering": 7, "tunnelling_percent_of_conductivity": 4}, "ground_state": {"method": "r²SCAN", "program": "dft", "energy_above_hull_meV_per_atom": 0, "magnetic_order": "none"}, "notes_on_the_results": {"notes": ["The conductivity would be 8% higher without four-phonon scattering, and 2% lower in the relaxation-time approximation.", "Our own correction for the longest sound waves, which phono3py's mesh samples poorly, gives 7% of the conductivity.", "The grains' walls are taken to scatter every phonon. The conductivity in grains includes 0.31 W/(m K) of tunnelling, which was calculated again with the walls' scattering added to the modes' widths. The values by axis within one grain include tunnelling.", "Tunnelling isn't calculated again for the mean values without four-phonon scattering and with one isotope of each element, but is held at 0.31 W/(m K).", "By the fitted force constants, the lowest optical mode at Γ is 98 cm⁻¹, moving the atoms mostly perpendicular to c, with 55% of its kinetic energy on Hg, 27% on As and 18% on O; and the lowest mode of the waves that double the cell, at A, is 44 cm⁻¹, moving the atoms mostly perpendicular to c, with 61% of its kinetic energy on As and 39% on O. A mode can be low because its atoms are heavy, so these shares needn't show which atom is held most loosely.", "A separate calculation of its harmonic spectrum, by frozen waves, found no imaginary mode at its own wavevectors."]}, "run_times": {"this_property": ["Drawing of randomly displaced supercells: 1 s on 4 vCPUs (AMD EPYC).", "r²SCAN single point, 70 runs: from 13 s (27 atoms, 16 k-points) to 25 s (36 atoms, 18 k-points) on 4 vCPUs (AMD EPYC), summing to 24 min.", "r²SCAN single point, 34 runs: from 8 s (45 atoms, 16 k-points) to 16 s (45 atoms, 36 k-points) on 16 vCPUs (AMD EPYC), summing to 5.8 min.", "r²SCAN DFPT permittivity and Born charges with their ground state (9 atoms, 150 k-points, further k-points of its own for the field's response): 15 s on 16 vCPUs (AMD EPYC).", "phono3py and FourPhonon, phonon Boltzmann transport with three-phonon scattering and randomly sampled four-phonon processes, after a fit of force constants to given forces (9 atoms, 1,089 three-phonon q-points): 4.5 min on 16 vCPUs (AMD EPYC).", "Together these used 4.4 vCPU-hours."]}}